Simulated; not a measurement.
{"formula": "Ag3Hg2In3Te8", "space_group": "P-4", "property": "refractive index and optical absorption", "method": {"name": "r²SCAN+rVV10 by independent particles, moved to HSE06's gap, without excitons, local fields, phonons or spin–orbit coupling", "program": "dft", "known_error": "In our tests on 54 crystals with direct gaps over 1.2 eV, it missed the refractive index measured below the gap by 3% on average, while Abbe numbers were about a quarter too high, and absorption near the edge was often only half the measured."}, "notes": ["The onsets share the error of HSE06's gap. In our tests on 80 compounds of Cu or Ag, HSE06 missed the measured gap by 0.35 eV on average, and was usually too narrow.", "The remaining notes are on the crystal's structure and ground state.", "The ground state's band edges weren't searched for again with spin–orbit coupling, so its gap with that may be too wide. The ground state's two gaps alone don't show whether spin–orbit coupling has inverted the bands.", "r²SCAN+rVV10 puts Cu's and Ag's filled d levels too high, so such a compound's gap is typically 0.6 to 1.1 eV too narrow, and can close.", "With spin–orbit coupling a gap in r²SCAN+rVV10 is usually too narrow, unless the bands are inverted, so it needn't be nearer the real one than the gap without."], "caution": "Some of these results are doubtful; see the notes after them.", "structure": {"cell": {"a": 6.488, "c": 12.83}, "sites": [["Ag", "1a", 0, 0, 0], ["Ag", "2g", 0, 0.5, 0.2454], ["Hg", "1b", 0, 0, 0.5], ["Hg", "1d", 0.5, 0.5, 0.5], ["In", "1c", 0.5, 0.5, 0], ["In", "2g", 0, 0.5, 0.7504], ["Te", "4h", 0.2463, 0.2478, 0.1237], ["Te", "4h", 0.2452, 0.747, 0.3711]], "relaxed_in": "r²SCAN+rVV10", "starting_structure": "a calculated one from the Materials Project"}, "values": {"refractive_index_at_long_wavelengths": 3.17, "electronic_permittivity": 10.1, "refractive_index_at_589_nm": 3.64, "refractive_index_at_589_nm_by_polarisation": {"across c": 3.63, "along c": 3.68}, "birefringence_at_long_wavelengths": 0.002, "birefringence_at_589_nm": 0.048, "abbe_number": null, "onset_of_direct_absorption_at_1_per_μm_eV": 0.77, "onset_above_band_gap_eV": 0.08, "onset_of_direct_absorption_at_10_per_μm_eV": 1.9, "direct_absorption_at_589_nm_per_μm": 17, "efficiency_of_an_ideal_solar_cell_0.5_μm_thick_by_direct_absorption_percent": 21.6}, "ground_state": {"method": "r²SCAN+rVV10", "program": "dft", "energy_above_hull_meV_per_atom": 3, "magnetic_order": "none"}, "notes_on_the_results": {"notes": ["Every transition is moved up by 0.42 eV, which makes the least direct gap 0.69 eV, as in HSE06. That is also its band gap.", "The transition across r²SCAN+rVV10's least direct gap, at Γ, is allowed: its Kane energy 2|p|²/m is 2.95 eV, as a mean over polarisations (0.00 across c and 8.9 along c). Another strong transition lies only 0.07 eV higher, and isn't counted.", "The polarisations' onsets lie close together: their spread, from where one reaches 1 per μm to where all do, is 0.07 eV.", "Up to 8 eV, the mean ε₂, smoothed, has peaks of 9.0 at 2.4 eV and 11 at 5.0 eV.", "Light of 589 nm lies above the direct gap, so the index there is the real part of a complex one, which we haven't tested and which can change fast with the wavelength. The mean index doesn't rise from 656 nm to 486, where it is 3.55 and 3.16, so it has no Abbe number.", "Sunlight (AM1.5G) offers 60.9 mA/cm² above the band gap of 0.69 eV, of which a film 500 nm thick on a mirror, with no reflection at its front, absorbs 56.5. With only the radiative loss of a perfect absorber with that gap, a film's efficiency would be 21.6%. That is as uncertain as the absorption near the edge.", "The shift exceeds the gap that it corrects, so the strength of the absorption near the edge is uncertain.", "Spin–orbit coupling, which is left out, narrows the least direct gap by 0.25 eV, and may move the onsets by as much. A solar cell's efficiency could be far from this one.", "Spin–orbit coupling may invert these bands, which would make this spectrum's edge false."]}, "run_times": {"this_property": ["HSE06 single point (16 atoms, 54 k-points): 58 s on 32 vCPUs (AMD EPYC).", "HSE06 single point (16 atoms, 54 k-points): 2.8 min on 32 vCPUs (Intel Xeon).", "HSE06 single point with band energies (16 atoms, 54 k-points, bands at 5 k-points): 68 s on 32 vCPUs (AMD EPYC).", "r²SCAN+rVV10 single point with independent-particle optics (16 atoms, 64 k-points, 93 empty bands): 30 min on 4 vCPUs (AMD EPYC).", "r²SCAN+rVV10 single point with independent-particle optics (16 atoms, 64 k-points, 1 k-point for the optics, 22 empty bands): 26 s on 16 vCPUs (AMD EPYC).", "Together these used 4.7 vCPU-hours."]}}